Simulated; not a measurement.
{"formula": "EuZn2Si2", "space_group": "I4/mmm", "property": "magnetic ground state among collinear orders", "method": {"name": "r²SCAN", "program": "dft", "known_error": "On compounds whose moments are Eu's in our tests, it told rightly whether a magnet has a net moment or is an antiferromagnet in 40 of 65, gave a net moment to 25 of the 51 antiferromagnets, and gave moments to all 6 that have no magnetic order. Its competing phases and elements may have used one too. Put on one zero, their energies agreed within 0.13 meV per atom in nine of ten, but about one magnetic run in fifty ended in another state."}, "notes": ["The moments are spins alone, and a site's is that within a sphere whose radius is about 0.4 of its atom's shortest bond.", "The polarisation is averaged over about 0.1 eV.", "Eu's filled 4f levels lie too high, and can add states of one spin at the Fermi level, so the polarisation may be far too large.", "r²SCAN puts Eu's filled 4f levels too high, which narrows the gap of a compound of divalent Eu or closes it, and its volume can be 5% too small.", "r²SCAN can choose the wrong magnetic order in a metal."], "caution": "Some of these results are doubtful; see the notes after them.", "structure": {"cell": {"a": 4.236, "c": 10.128}, "sites": [["Eu", "2a", 0, 0, 0], ["Zn", "4d", 0, 0.5, 0.25], ["Si", "4e", 0, 0, 0.3835]], "relaxed_in": "r²SCAN", "starting_structure": "a calculated one from the Materials Project"}, "values": {"magnetic_order": "ferromagnetic", "kind_of_order_is_decided_in_this_method": true, "net_moment_μB_per_formula_unit": 6.93, "magnetisation_T": 0.89, "site_moments_μB": {"Eu": 6.81}, "spin_polarisation_at_fermi_level_percent": 40, "list_of_orders": [{"order": "parallel spins", "energy_meV_per_magnetic_atom": 0}, {"order": "spins opposed in none of the Eu–Eu pairs at 4.24 Å and half at 5.88 Å", "energy_meV_per_magnetic_atom": 11.6}, {"order": "spins opposed in half of the Eu–Eu pairs at 4.24 Å and half at 5.88 Å", "energy_meV_per_magnetic_atom": 11.8}, {"order": "spins opposed in all of the Eu–Eu pairs at 4.24 Å and half at 5.88 Å", "energy_meV_per_magnetic_atom": 16.2}]}, "ground_state": {"method": "r²SCAN", "program": "dft", "energy_above_hull_meV_per_atom": 0}, "notes_on_the_results": {"notes": ["By their coarse meshes of k-points, the list's energies can be several meV off.", "Learned potentials relaxed some other structures of this formula and put them higher, and DFT didn't calculate them, so one may still be lower.", "This is the lowest state found from five collinear starts. The list's distances and energies, per Eu, are from rougher runs with fewer k-points, on the structure relaxed from parallel spins. With the full k-points, and relaxed only where that promised a gain, the best other state of short period lies 13.1 meV per Eu higher. An order that turns over less often, as with two layers up and two down, lies closer to parallel spins, at +11.6 meV per Eu in the rougher runs, but isn't counted as the best other state. The list leaves out further states, from +19.9 up."]}}